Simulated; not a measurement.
{"formula": "ScPdZn", "space_group": "I4mm", "property": "relaxed structure and formation energy", "method": {"name": "r²SCAN", "program": "dft", "known_error": "On alloys and other crystals with few anions or none in our tests, it missed measured formation enthalpies by 0.05 eV per atom and volumes by 1.5% on average. Its competing phases and elements may have used any of our builds. Put on one zero, their energies agreed within 0.13 meV per atom in nine of ten, but about one magnetic run in fifty ended in another state."}, "notes": ["A learned potential took the relaxation's first steps, and DFT finished it. No distortion of lower symmetry was looked for, except any that an order of spins or orbitals brings, so the crystal may be unstable against one.", "The hull is built from a list of measured and predicted phases of these elements, in the same method. Most of those were relaxed by a learned potential and then loosely by DFT, which in a few left the potential's cell as it was.", "In our tests the cohesive energies of 22 transition metals missed by 0.4 eV per atom on average, and a compound carries its elements' errors in proportion.", "The states at the Fermi level are averaged over about 0.1 eV.", "The formation energy is relative to hcp Sc (ferromagnetic in r²SCAN, unlike the real metal; the moments lower that metal by about 40 meV per Sc atom), fcc Pd (ferromagnetic in r²SCAN, unlike the real metal; the moments lower that metal by about 10 meV per Pd atom) and hcp Zn."], "values": {"formation_energy_eV_per_atom": -0.711, "energy_above_hull_meV_per_atom": 28, "cohesive_energy_eV_per_atom": 3.91, "band_gap_eV": 0.0, "states_at_fermi_level_per_eV_per_atom": 0.37, "unenhanced_sommerfeld_coefficient_mJ_per_K2_per_mol_of_atoms": 0.86, "density_g_per_cm3": 7.25, "volume_Å3_per_atom": 16.55, "magnetic_order": "none", "dimensions_of_bonding": 3, "is_polar": true, "nearest_neighbours_Å": {"Pd–Zn": 2.75, "Sc–Pd": 2.8}, "neighbours": {"Sc": "5 Pd (4 at 2.80 and 1 at 2.89 Å), 5 Zn (1 at 2.80 and 4 at 2.84 Å) and 4 Sc at 3.39 Å", "Pd": "5 Zn (4 at 2.75 and 1 at 2.97 Å) and 5 Sc (4 at 2.80 and 1 at 2.89 Å)", "Zn": "5 Pd (4 at 2.75 and 1 at 2.97 Å) and 5 Sc (1 at 2.80 and 4 at 2.84 Å)"}, "shortest_distances_of_other_pairs_Å": {"Pd–Pd": 3.39, "Zn–Zn": 3.39}, "lowest_mixture_of_other_formulas": [{"formula": "ScPd2Zn", "space_group": "I4/mmm", "share_of_atoms": 0.444, "formation_energy_eV_per_atom": -0.81, "structure_is_from": "OQMD"}, {"formula": "ScZn2", "space_group": "P6/mmm", "share_of_atoms": 0.333, "formation_energy_eV_per_atom": -0.407, "structure_is_by_analogy": true}, {"formula": "ScPd", "space_group": "Pm-3m", "share_of_atoms": 0.222, "formation_energy_eV_per_atom": -0.908, "structure_is_from": "the Materials Project"}], "energy_above_that_mixture_meV_per_atom": -14}, "structure": {"cell": {"a": 3.388, "c": 8.651}, "sites": [["Sc", "2a", 0, 0, 0], ["Pd", "2a", 0, 0, 0.3336], ["Zn", "2a", 0, 0, 0.6768]], "relaxed_in": "r²SCAN", "before_relaxation": {"source": "a calculated one from the Alexandria database", "space_group": "I4mm", "cell": {"a": 3.426, "c": 8.663}, "sites": [["Sc", "2a", 0, 0, 0], ["Pd", "2a", 0, 0, 0.3355], ["Zn", "2a", 0, 0, 0.6755]]}}, "notes_on_the_results": {"notes": ["The crystal lies 28 meV per atom above another structure of this formula, one from the Materials Project in space group Cmcm. That structure has a formation energy of −0.739 eV per atom and 17.0 Å³ per atom, and is listed with 6 atoms in its primitive cell. On its own mesh of k-points, that structure's gap is zero in r²SCAN. The Materials Project or the COD lists a sample in that space group.", "No lower state came from starting with parallel spins."]}, "run_times": {"relaxation_and_ground_state": ["The learned potential PET-MAD, first guess at the structure, which DFT may not use (3 atoms): 13 s on 4 vCPUs (AMD EPYC).", "r²SCAN single point, 4 runs (3 atoms): from 7 s (200 k-points, spin-polarised) to 10 s (800 k-points, spin-polarised, light settings) on 4 vCPUs (AMD EPYC), summing to 32 s.", "r²SCAN relaxation (3 atoms, 864 k-points, 4 steps): 11 s on 4 vCPUs (AMD EPYC).", "r²SCAN relaxation (3 atoms, 4,608 k-points, 5 steps): 11 s on 16 vCPUs (AMD EPYC).", "r²SCAN single point with band energies (3 atoms, 864 k-points, bands at 348 k-points): 13 s on 4 vCPUs (AMD EPYC).", "Together these used 7.5 vCPU-minutes."]}}